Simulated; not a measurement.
{"formula": "LiAg2US4", "space_group": "P2/m", "property": "electric field gradients and quadrupole couplings", "method": {"name": "r²SCAN", "program": "dft", "known_error": "In our tests on 74 crystals, none a known magnet or with a U, 83 quadrupole couplings lay typically 10% from the measured ones, but small ones can be far off, and in four salts with nearly degenerate d orbitals Fe's Mössbauer splittings were mostly 1.6 to 3 times too large."}, "notes": ["The gradients are for atoms at rest. Vzz is the tensor's principal value of largest size. A coupling is the size of eQVzz/h, for the isotope's tabulated quadrupole moment Q (Stone, IAEA, INDC(NDS)-0833, 2021). A site's number counts its element's sites in the structure's order.", "Spin–orbit coupling is left out, which can move the gradients at and beside U. In our tests it moved some heavy elements' by next to nothing, and Bi's in Bi₂Se₃ by over half.", "The gradients are those of the magnetic state, whose order, uneven filling of the orbitals or slight distortion can give a site a gradient or an asymmetry that the structure's symmetry forbids. Where it makes a site's atoms differ, the largest is given. An NQR line leaves out the hyperfine field of that order, which would split it.", "The remaining notes are on the crystal's structure and ground state.", "A partly filled 5f shell has several states in r²SCAN, and a calculation can end in one that is up to 0.1 eV per atom above the lowest, with another gap and another ranking of the magnetic orders.", "The ground state's moments on uranium are the spins alone, without the orbital moments that spin–orbit coupling brings. The real moments on uranium, and their order, may be quite different, or they may vanish.", "r²SCAN puts the filled 5f levels of uranium too high and the empty ones too low, so the real gap may be much wider than r²SCAN's.", "The ground state's two gaps alone don't show whether spin–orbit coupling has inverted the bands.", "With spin–orbit coupling a gap in r²SCAN is usually too narrow, unless the bands are inverted, so it needn't be nearer the real one than the gap without.", "r²SCAN can choose the wrong magnetic order, or give one to a crystal that really has none."], "structure": {"cell": {"a": 6.313, "b": 4.037, "c": 6.53, "beta": 107.36}, "sites": [["Li", "1a", 0, 0, 0], ["Ag", "1e", 0.5, 0.5, 0], ["Ag", "1g", 0.5, 0, 0.5], ["U", "1f", 0, 0.5, 0.5], ["S", "2m", 0.2289, 0, 0.7387], ["S", "2n", 0.2373, 0.5, 0.2449]], "relaxed_in": "r²SCAN", "starting_structure": "a calculated one from the Alexandria database"}, "values": {"sites": {"Li": {"Vzz_1e21_V_per_m2": 0.03, "asymmetry": 0.46, "Vzz_axis": "at 72° to its shortest bond (to S)", "isotope": "7Li", "quadrupole_coupling_size_MHz": 0.029, "highest_NQR_line_MHz": 0.015}, "Ag1": {"Vzz_1e21_V_per_m2": -8.24, "asymmetry": 0.11}, "Ag2": {"Vzz_1e21_V_per_m2": -2.22, "asymmetry": 0.28}, "U": {"Vzz_1e21_V_per_m2": null}, "S1": {"Vzz_1e21_V_per_m2": -1.32, "asymmetry": 0.04, "isotope": "33S", "quadrupole_coupling_size_MHz": 2.22, "highest_NQR_line_MHz": 1.11}, "S2": {"Vzz_1e21_V_per_m2": 0.95, "asymmetry": 0.33, "isotope": "33S", "quadrupole_coupling_size_MHz": 1.6, "highest_NQR_line_MHz": 0.814}}}, "ground_state": {"method": "r²SCAN", "program": "dft", "energy_above_hull_meV_per_atom": 25, "magnetic_order": "antiferromagnetic"}, "notes_on_the_results": {"notes": ["In 10²¹ V/m², Vzz comes out as +26.7 (asymmetry 0.54) at U. That isn't given as a value, since the f shell may be partly filled, and this calculation can't be relied on for which of its orbitals are filled."]}, "run_times": {"this_property": ["r²SCAN single point with electric field gradients (16 atoms, 294 k-points, spin-polarised): 36 s on 16 vCPUs (AMD EPYC)."]}}